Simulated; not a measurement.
{"formula": "Sr2CaP2", "space_group": "Cmc2_1", "property": "effective masses", "method": {"name": "r²SCAN+rVV10 without spin–orbit coupling or phonons, as the bare bands' conductivity masses, averaged over each edge's carriers at 300 K", "program": "The DFT code and BoltzTraP2 26.3.1", "known_error": "In our tests against HSE06 with spin–orbit coupling, r²SCAN's mean masses were 8% off for the electrons of 12 semiconductors and 13% off for the holes of nine, which were mostly too light."}, "notes": ["A carrier's mass is the harmonic mean over directions.", "The distance to the next band is the least at one k-point, among the states within 0.1 eV of the edge.", "Coordinates of k are in the reciprocal axes of the conventional cell.", "The remaining notes are on the crystal's structure and ground state.", "The gap in r²SCAN+rVV10 is typically 20 to 30% too narrow, by our tests."], "values": {"electron_mass_mₑ": 0.47, "electron_masses_by_direction_mₑ": {"along a": 0.26, "along c": 0.75, "along b": 0.82}, "electron_density_of_states_mass_mₑ": 0.52, "effective_density_of_conduction_states_at_300_K_per_cm3": 9.4e+18, "conduction_bottom_at": "zone-boundary point k = (0, 1, 0)", "distance_to_the_next_conduction_band_eV": 0.73, "hole_mass_mₑ": 0.71, "hole_masses_by_direction_mₑ": {"along a": 0.3, "along c": 1.7, "along b": 2.6}, "hole_density_of_states_mass_mₑ": 1.1, "effective_density_of_valence_states_at_300_K_per_cm3": 2.8e+19, "valence_top_at": "zone-boundary point k = (0, 1, 0)", "distance_to_the_next_valence_band_eV": 0.03}, "structure": {"cell": {"a": 4.49, "b": 17.116, "c": 7.728}, "sites": [["Sr", "4a", 0, 0.0436, 0], ["Sr", "4a", 0, 0.2034, 0.3419], ["Ca", "4a", 0, 0.4033, 0.1477], ["P", "4a", 0, 0.1792, 0.7453], ["P", "4a", 0, 0.4407, 0.7902]], "relaxed_in": "r²SCAN+rVV10", "starting_structure": "a calculated one, made by putting other elements into a structure from the Materials Project or the Crystallography Open Database and relaxing it with the learned potential PET-OMat"}, "ground_state": {"method": "r²SCAN+rVV10", "program": "dft", "energy_above_hull_meV_per_atom": 23, "magnetic_order": "none"}, "run_times": {"this_property": ["r²SCAN+rVV10 single point with band energies (10 atoms, 45 k-points, bands at 40 k-points): 20 s on 4 vCPUs (AMD EPYC).", "r²SCAN+rVV10 single point with band energies, 5 runs (10 atoms, 45 k-points): from 14 s (bands at 145 k-points) to 16 s (bands at 320 k-points) on 16 vCPUs (AMD EPYC), summing to 74 s.", "BoltzTraP2, band interpolation and Boltzmann transport (10 atoms, 6 bands, 463 irreducible k-points): 11 s on 4 vCPUs (AMD EPYC).", "Together these used 22 vCPU-minutes."]}}